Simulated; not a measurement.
{"material": "rutile TiO₂ with 1 Zr for Ti in 8 formula units, stress-free", "wanted": "its permittivity, soft modes and gap, as a capacitor's dielectric", "series": ["rutile TiO₂ with n times 1 Zr for Ti, in the lowest arrangement found, stress-free: the share changes", "rutile TiO₂ with n times 1 Zr for Ti, with its cations in a quasi-random order, stress-free: the share changes", "rutile TiO₂ with 1 M for Ti in 8 formula units, stress-free: M changes"], "method": "Plane-wave PAW DFT in VASP 6.6.1 (a patched build, r10 and r13), at 0 K and without spin, in a neutral periodic cell, Ti₇ZrO₁₆. It has a cutoff of 600 eV, mostly the GW potentials, a correction for Pulay stress, and 16 k-points, moved a quarter of a step off Γ. The learned potential PET-MAD searched for distortions from 34 shaken starts, and PBEsol relaxed its lowest minimum. Each functional relaxed the atoms and the lattice itself, and went on downhill wherever a vibration at Γ was unstable, alone or with a strain, whose stiffness was taken from the learned potential. So only distortions with this cell's period were tried. Force constants are by central differences: along all 69 directions in PBEsol, and along the soft and polar ones (10 in r²SCAN+rVV10 and 12 in the LDA) in the others, with PBEsol's between the rest. Optical permittivities and Born charges are by perturbation theory, which VASP doesn't have for meta-GGAs. So each permittivity that is labelled r²SCAN+rVV10 has that functional's structure and forces, but PBEsol's optical part and Born charges on that structure. For fields of 1 MV/cm, the atoms are relaxed at fixed strain under the field's forces on their zero-field Born charges, with the symmetry that the field leaves. Gaps are on a finer mesh through Γ. A hybrid's is for the r²SCAN+rVV10 structure, as PBEsol's gap there plus the hybrid's change from it on a coarse mesh. The dielectric-dependent hybrid is PBE0 with its share of exact exchange set to 1 over PBEsol's mean optical permittivity there. In PBEsol the force constants and the relaxations in a field have a real-space grid twice as fine as the structure's, since the force on Zr is sensitive to it.", "definitions": "Permittivities are relative and at fixed strain, for one domain with classical ions at 0 K, and have no part from moving walls, hopping defects or carriers. a, b and c are the conventional axes of the ideal rutile structure, as this cell deforms them. Where it shears them, values along a, b and c are along the three perpendicular directions that lie nearest to them. A mean is a third of the trace. A numerical range is for every force constant being 0.1 eV/Å² stiffer or softer, and a permittivity is given as over a value where a direction that carries a dipole is too flat to resolve. The permittivity between two fields is the change in electric displacement over the change in field, each applied to the relaxed cell. An axis's soft mode is the lowest transverse vibration that gives at least a tenth of the ions' permittivity along it, or else the one that gives most. Where several give about a tenth, a slight change in the forces can change which that is. A negative frequency is an imaginary one. A polar distortion is one that allows a polarisation which the ions on their ideal sites wouldn't, and may be only a dopant's off-centring. Shifts are from the nearest ideal sites, less the anions' mean shift. Their polarisation has no part from the electrons, and includes that of the atoms that move around a dopant or vacancy, which isn't ferroelectricity. Space groups hold within 0.012 Å, and coordinations are Hoppe's effective ones. A cell's framework is the bonds of the cations on Ti's sites, up to 1.3 times each one's mean length. The cell counts as its phase while it keeps most of the ideal framework's bonds, gains few others, and keeps roughly its shape, so it may be tilted, distorted, or rebuilt around a dopant.", "known_errors": ["Against measurements, where the first method is judged by marks that were set beforehand. In these checks alone, a cell with any polar distortion counts as having a 1/ε of 0, since none of the measured crystals is ferroelectric.", "1/ε of rutile, anatase, SnO₂ and GeO₂ at room temperature, in r²SCAN+rVV10, PBEsol and the LDA: 7 values are off by a mean 27%, 31% and 21%, or with signs −23%, −31% and −19% (mark 20%). That misses.", "1/ε of rutile, titanates and BaZrO₃ under 50 K, in r²SCAN+rVV10, PBEsol and the LDA: 6 values are off by a mean 32%, 49% and 31%, or with signs −27%, −49% and −2.7% (mark 20%). That misses.", "1/ε between undoped oxides or their axes, in r²SCAN+rVV10, PBEsol and the LDA: 20 changes are off by 23%, 24% and 26% of their mean size (mark 50%); the sign is right in 20, 20 and 20 of 20 (mark 80%). That passes. Scored again afterwards, with each polar cell's own permittivity: 20 changes are off by 24%, 26% and 26% of their mean size; the sign is right in 20, 19 and 20 of 20.", "1/ε with doping or alloying, in rutile, perovskites and MgO, where Al in rutile has only a sign, in r²SCAN+rVV10, PBEsol and the LDA: 7 changes are off by 132%, 122% and 136% of their mean size (mark 50%); the sign is right in 8, 5 and 7 of 10 (mark 80%). That misses. Scored again afterwards, with each polar cell's own permittivity: 7 changes are off by 62%, 72% and 63% of their mean size; the sign is right in 8, 6 and 7 of 10.", "SrTiO₃'s permittivity between ±1 MV/cm at room temperature, from a fit that is probably extrapolated, and which of two directions in rutile a field lowers more, in r²SCAN+rVV10, PBEsol and the LDA: 1 value is off by 39%, 54% and 17%, or with signs 39%, 54% and 17% (mark 30%); the sign is right in 1, 1 and 1 of 1 (mark 100%). That misses.", "Undoped oxides' soft modes at room temperature, in r²SCAN+rVV10, PBEsol and the LDA: 11 values are off by a mean 17%, 27% and 15%, or with signs −14%, −27% and −9% (mark 15%). That misses.", "Undoped oxides' lattice constants at room temperature, in r²SCAN+rVV10, PBEsol and the LDA: 12 values are off by a mean 0.2%, 0.3% and 1.2%, or with signs −0.2%, −0.3% and −1.2% (mark 0.5%). That passes.", "Undoped oxides' optical permittivity, which for the first method is PBEsol's on its structure, in r²SCAN+rVV10, PBEsol and the LDA: 7 values are off by a mean 15%, 16% and 15%, or with signs 15%, 16% and 15% (mark 10%). That misses.", "Undoped oxides' gaps, mostly optical ones, in HSE06, the dielectric-dependent hybrid, r²SCAN+rVV10, PBEsol and the LDA: 18 values are off by a mean 8%, 6%, 29%, 42% and 40%, or with signs −2.6%, 3.0%, −29%, −42% and −40% (mark 10%); 11 changes are off by 38%, 20%, 38%, 48% and 43% of their mean size (mark 50%); the sign is right in 10, 11, 10, 9 and 10 of 11 (mark 80%). That passes.", "Undoped rutile TiO₂ is much too soft here. Its permittivity in r²SCAN+rVV10 is about 270 along a and 440 along c, against a measured 90 and 167 at room temperature, and 115 and 251 at 4 K (Samara and Peercy). So it probably turns polar too readily with strain or dopants. In PBEsol even the stress-free crystal distorts, by its vibration at (½, ½, ¼), which the real one doesn't.", "A ferroelectric cell's permittivity is that of one frozen domain. So a dopant or strain that makes it more polar can lower it here, and yet raise it at room temperature, by bringing the Curie point nearer. No such permittivity has a check against measurements.", "A finer k-mesh moved a soft mode's force constant by up to 0.1 eV/Å² in rutile, anatase and SrTiO₃, which is about 3% of a permittivity of 100, and 30% of one of 1,000. Equivalent axes can differ by as much. Four cases were repeated whole on finer meshes, which moved their gaps by under 1%.", "In the first 63 repeats in Quantum ESPRESSO, with other potentials, PBEsol's 1/ε differed by a median 3%. Soft crystals differed more: KTaO₃'s permittivity was about 330 here and 2,500 there, and BaO's 109 and 75.", "A doped cell is one arrangement, and not an average over them. So the arrangement, and the cell's shape, can decide the sign of a change, and of a trend with the share.", "The learned potential slightly favours polar forms. Of the first 135 cells that were searched again from another seed, two ended lower, by 1 and 4 meV per formula unit. "], "static_permittivity_along_a_b_c": {"r²SCAN+rVV10": [162, 162, 245], "PBEsol": [195, 195, 315], "LDA": [154, 154, 220]}, "mean_static_permittivity": {"r²SCAN+rVV10": 190, "PBEsol": 235, "LDA": 176}, "principal_static_permittivities": {"r²SCAN+rVV10": [145, 169, 256], "PBEsol": [149, 223, 332], "LDA": [134, 152, 243]}, "optical_permittivity_along_a_b_c": {"PBEsol on the r²SCAN+rVV10 structure": [6.83, 6.83, 8.14], "PBEsol": [6.72, 6.72, 8.09], "LDA": [6.93, 6.93, 8.22]}, "along c (the most polarisable axis in PBEsol)": {"static_permittivity's_numerical_range": {"r²SCAN+rVV10": [226, 269], "PBEsol": [282, 361], "LDA": [206, 238]}, "permittivity_between_fields_of_±1_MV_per_cm": {"r²SCAN+rVV10": 213, "PBEsol": 250, "LDA": 202}, "polarisation_gained_in_each_field_uC_per_cm2": {"r²SCAN+rVV10": [18.75, 18.75], "PBEsol": [22.05, 22.05], "LDA": [17.78, 17.78]}, "energy_stored_in_each_field_J_per_cm3": {"r²SCAN+rVV10": [8.71, 8.71], "PBEsol": [9.92, 9.92], "LDA": [8.49, 8.49]}}, "soft_mode_along_a_b_c_per_cm": {"r²SCAN+rVV10": [55, 55, 79], "PBEsol": [36, 36, 70], "LDA": [55, 55, 88]}, "its_share_of_the_ions'_permittivity": {"r²SCAN+rVV10": [0.27, 0.27, 0.58], "PBEsol": [0.12, 0.12, 0.64], "LDA": [0.33, 0.33, 0.5]}, "the_cell's_lowest_and_highest_optical_vibration_per_cm": {"PBEsol": [36, 800]}, "gap_eV": {"r²SCAN+rVV10": 2.34, "PBEsol": 1.99, "LDA": 1.94, "HSE06": 3.53, "dielectric-dependent hybrid": 3.23}, "dielectric-dependent_hybrid's_share_of_exact_exchange": 0.138, "space_group": {"r²SCAN+rVV10": "C2/m", "PBEsol": "C2/m", "LDA": "C2/m"}, "a_b_c_A": {"r²SCAN+rVV10": [4.626, 4.626, 2.992], "PBEsol": [4.634, 4.634, 2.981], "LDA": [4.589, 4.589, 2.96]}, "angles_deg": {"r²SCAN+rVV10": [90.0, 90.0, 90.7], "PBEsol": [90.0, 90.0, 90.8], "LDA": [90.0, 90.0, 90.5]}, "volume_per_formula_unit_A3": {"r²SCAN+rVV10": 32.01, "PBEsol": 32.01, "LDA": 31.17}, "mean_polar_shift_of_Ti_along_a_b_c_A": {"r²SCAN+rVV10": [0.0, 0.0, 0.0], "PBEsol": [0.0, 0.0, 0.0], "LDA": [0.0, 0.0, 0.0]}, "what_explains_them_in_r²SCAN+rVV10": {"by_element": {"Ti": {"mean_bond_A": 1.953, "shortest_bond_A": 1.873, "coordination": 5.8, "largest_shift_A": 0.15, "mean_PBEsol_born_charge_along_a_b_c_e": [5.99, 5.99, 7.37]}, "Zr": {"mean_bond_A": 2.072, "shortest_bond_A": 2.06, "coordination": 6.0, "largest_shift_A": 0.0, "mean_PBEsol_born_charge_along_a_b_c_e": [6.01, 6.01, 7.17]}, "O": {"largest_shift_A": 0.13, "mean_PBEsol_born_charge_along_a_b_c_e": [-3.0, -3.0, -3.67]}}, "framework's_bonds": {"ideal": 48, "lost": 0, "new": 0}, "valence_edge": {"over_the_mean_potential_at_the_oxygen_cores_eV": 122.71, "elements'_shares": {"O": 0.98}}, "conduction_edge": {"over_the_mean_potential_at_the_oxygen_cores_eV": 125.05, "elements'_shares": {"Ti": 0.95}}}, "changes": {"from": "rutile TiO₂, stress-free", "1000 over the mean static permittivity": {"r²SCAN+rVV10": 2.2, "PBEsol": 2.2, "LDA": 1.6, "methods_agree_on_the_sign": "yes"}, "the permittivity between fields of ±1 MV/cm along the most polarisable axis": {"r²SCAN+rVV10": -91.0, "PBEsol": -165.0, "LDA": -70.0, "methods_agree_on_the_sign": "yes"}, "the gap, in eV": {"r²SCAN+rVV10": 0.13, "PBEsol": 0.12, "LDA": 0.1, "HSE06": 0.13, "dielectric-dependent hybrid": 0.23, "methods_agree_on_the_sign": "yes"}}, "wholly_in_r²SCAN+rVV10": {"method": "The same structure and force constants, with r²SCAN+rVV10's own optical permittivity and Born charges, from finite fields on a k-mesh of their own. In tests in PBEsol, such meshes made the optical permittivity 2 to 3% too low.", "static_permittivity_along_a_b_c": [155, 155, 233], "optical_permittivity_along_a_b_c": [5.92, 5.92, 7.1]}, "r²SCAN+rVV10_structure": {"cell_A": [[4.599, 4.599, 0.0], [4.652, -4.652, -0.001], [-4.625, 0.027, -5.984]], "fractional_positions": {"Ti": "0.3795 0.8580 0.7590; 0.8705 0.3920 0.7410; 0.2510 0.2406 0.5021; 0.6250 0.1250 0.2500; 0.9990 0.0094 0.9979; 0.7513 0.7683 0.5026; 0.4987 0.4817 0.9974", "Zr": "0.1250 0.6250 0.2500", "O": "0.3737 0.1785 0.7473; 0.3738 0.5678 0.7476; 0.0591 0.7594 0.5200; 0.4609 0.7594 0.5200; 0.1247 0.3116 0.2493; 0.1253 0.9384 0.2507; 0.1909 0.4906 0.9800; 0.8763 0.0715 0.7527; 0.8762 0.6822 0.7524; 0.5527 0.2487 0.4956; 0.9429 0.2487 0.4956; 0.6244 0.4308 0.2488; 0.3071 0.0013 0.0044; 0.6973 0.0013 0.0044; 0.6256 0.8192 0.2512; 0.7891 0.4906 0.9800"}}, "run_times": ["a search with the learned potential PET-MAD, 4 runs (24 atoms): 51 to 91 s each on 16 vCPUs (AMD EPYC, Intel Xeon).", "PBEsol relaxation in VASP, 8 runs (24 atoms): 58 to 293 s each on 16 vCPUs (AMD EPYC, Intel Xeon).", "PBEsol forces on displaced atoms in VASP, 9 runs (24 atoms): 784 to 2,038 s each on 16 vCPUs (AMD EPYC, Intel Xeon).", "r²SCAN+rVV10 relaxation in VASP, 4 runs (24 atoms): 266 to 1,041 s each on 16 vCPUs (AMD EPYC, Intel Xeon).", "PBEsol permittivity and Born charges by perturbation theory in VASP, 3 runs (24 atoms): 752 to 1,138 s each on 16 vCPUs (AMD EPYC).", "r²SCAN+rVV10 forces on displaced atoms in VASP, 6 runs (24 atoms): 425 to 947 s each on 16 vCPUs (AMD EPYC, Intel Xeon).", "LDA relaxation in VASP, 4 runs (24 atoms): 53 to 389 s each on 16 vCPUs (AMD EPYC, Intel Xeon).", "LDA forces on displaced atoms in VASP, 3 runs (24 atoms): 389 to 721 s each on 16 vCPUs (AMD EPYC).", "r²SCAN+rVV10 relaxation under constant forces in VASP, 3 runs (24 atoms): 621 to 1,398 s each on 16 vCPUs (AMD EPYC, Intel Xeon).", "r²SCAN+rVV10 levels on a fine mesh in VASP (24 atoms): 420 s on 16 vCPUs (AMD EPYC).", "PBEsol relaxation under constant forces in VASP, 2 runs (24 atoms): 322 to 1,297 s each on 16 vCPUs (AMD EPYC, Intel Xeon).", "PBEsol levels on a fine mesh in VASP, 5 runs (24 atoms): 187 to 350 s each on 16 vCPUs (AMD EPYC, Intel Xeon).", "LDA permittivity and Born charges by perturbation theory in VASP (24 atoms): 796 s on 16 vCPUs (Intel Xeon).", "LDA relaxation under constant forces in VASP (24 atoms): 594 s on 16 vCPUs (AMD EPYC).", "LDA levels on a fine mesh in VASP (24 atoms): 266 s on 16 vCPUs (AMD EPYC).", "HSE06 single point in VASP, 4 runs (24 atoms): 490 to 811 s each on 32 vCPUs (AMD EPYC, Intel Xeon).", "dielectric-dependent hybrid single point in VASP (24 atoms): 505 s on 32 vCPUs (AMD EPYC).", "r²SCAN+rVV10 permittivity and Born charges in finite fields in VASP (24 atoms): 1,394 s on 32 vCPUs (Intel Xeon)."]}